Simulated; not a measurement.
{"formula": "Hg4TeSeS2", "space_group": "I-42m", "property": "surface energy and work function", "of": {"face": "(1 0 1)", "terminations": ["half a plane of S, with Hg at 0.69 Å beneath it as cut", "half a plane of S, with Hg at 0.79 Å beneath it as cut"]}, "method": {"name": "r²SCAN+rVV10 on a slab", "program": "dft", "known_error": "In our r²SCAN tests, work functions were 0.2 eV too low on average and up to 0.7 (37 faces of 16 crystals), and five elements' mean surface energies within 21% of measurement; compounds' are untested."}, "notes": ["The surface stress is rough: in our test on one face of a metal, it went from 0.8 to 1.9 N/m with the mesh and the thickness.", "The cut leaves half of one plane on each side, and a face that ends in a whole plane can have very different values.", "The cut breaks 4.8 Hg–S (2.58 Å), 2.4 Hg–Se (2.66 Å) and 2.4 Hg–Te (2.79 Å) bonds per nm², for the two new faces together.", "The slab's two sides differ, so its energy and stress are their means, and any pair of numbers is in the order of the terminations.", "The slab is bare and stoichiometric. A learned potential (PET-OMat) chose its cut and starting positions, from which r²SCAN+rVV10 relaxed it, with its middle held. A reconstruction may have been missed, and no other thickness was tried.", "The values leave out spin–orbit coupling."], "caution": "Some of these results are doubtful; see the notes after them.", "values": {"mean_surface_energy_J_per_m2": 0.35, "work_function_eV": null, "mean_tensile_surface_stress_averaged_over_directions_N_per_m": 0.2, "outer_atoms_move_out_from_slab_middle_A": [{"S": -0.12}, {"S": -0.06}]}, "structure": {"cell": {"a": 6.117, "c": 12.222}, "sites": [["Hg", "8i", 0.2406, 0.2406, 0.3649], ["Te", "2a", 0, 0, 0], ["Se", "2b", 0, 0, 0.5], ["S", "4d", 0, 0.5, 0.25]], "relaxed_in": "r²SCAN+rVV10", "starting_structure": "a calculated one from the Alexandria database", "slab": {"atoms": 48, "thickness_A": 16.4, "surface_cell": {"a": 7.49, "b": 11.44, "gamma": 102.6}}}, "ground_state": {"method": "r²SCAN+rVV10", "program": "dft", "energy_above_hull_meV_per_atom": 45, "magnetic_order": "none"}, "notes_on_the_results": {"notes": ["The crystal has next to no gap, but the slab has one of 0.65 eV, and its Fermi level is taken at the middle of that. So its levels are unreliable, and aren't given as values.", "Relaxing moves Hg atoms by up to 1.3 Å, so the values are of a face that has rearranged, and may no longer end as it was cut.", "The atoms of so soft a crystal can stay where the learned potential left them, with forces under the limit, so the outer atoms' moves are unsure.", "Another cut of this face gives 0.35 J/m².", "Another cut of this face, which the learned potential puts about as low or lower, wasn't calculated to the end or failed a check.", "The remaining notes are on the crystal's structure and ground state.", "The ground state's bands, in r²SCAN+rVV10, touch or overlap only slightly, and that functional can close a real gap."]}, "run_times": {"this_property": ["The learned potential PET-OMat, first guess at the structure, which DFT may not use (8 atoms): 10 s on 4 vCPUs (AMD EPYC).", "The learned potential PET-OMat, screening and relaxations of candidate slabs, 3 runs (at most 112 atoms): from 41 s (1 face) to 4.5 min (13 faces) on 16 vCPUs (Intel Xeon), summing to 6.8 min.", "r²SCAN+rVV10 relaxation in a fixed cell, 5 runs (cell with vacuum): from 60 s (24 atoms, 25 k-points, 6 steps) to 5.3 min (48 atoms, 20 k-points, 8 steps) on 16 vCPUs (AMD EPYC), summing to 15 min.", "r²SCAN+rVV10 single point, 9 runs: from 37 s (8 atoms, 960 k-points) to 3.1 min (48 atoms, 40 k-points, cell with vacuum) on 16 vCPUs (AMD EPYC), summing to 16 min.", "r²SCAN+rVV10 single point with band energies, 4 runs (cell with vacuum): from 84 s (24 atoms, 81 k-points, bands at 13 k-points) to 4.0 min (48 atoms, 36 k-points, bands at 14 k-points) on 16 vCPUs (AMD EPYC), summing to 11 min.", "Together these used 13 vCPU-hours.", "These runs were for 5 cuts of its faces together."]}}